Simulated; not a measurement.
{"formula": "YV2Al20", "space_group": "Fd-3m", "property": "orbital make-up of the electronic states", "method": {"name": "r²SCAN, with Löwdin's projections of the states", "program": "our DFT code", "known_error": "In our tests on 61 crystals, our DFT code and VASP agreed within 0.05 eV on a centre and 1 point on a share nine times in ten, but another choice of orbitals often changes a share by 10 to 60% of itself, and typically moves a centre by 0.1 eV, or by 0.3 for an early metal's d and 0.7 for a metal's p."}, "notes": ["Our DFT code projects the states on free atoms' orbitals, made orthogonal by Löwdin's method, and our own script averages over energy, so counts and shares are approximate.", "A shell's centre is the mean energy of the middle 80% of its filled states, over all its element's atoms, and its marks are the means around their 10% and 90% points. Its count includes its share of the bonds, so a formally empty shell has one too.", "Energies are from the Fermi level, and states are counted down to −17 eV. A shell may have gaps between its marks, so its centre is a mean and needn't be a level. Weight in a distant band can pull a mark far out, and the centre too.", "Densities of states are of both spins, and are converged to about 5%, except beside narrow peaks and in dips. Those at the Fermi level are averaged over about 0.1 eV, so beside a steep edge they take in its tail.", "The rest of the states lies in shells that aren't named, such as most elements' outer s, or in no orbital, as between the atoms. Most metals' empty p shells aren't projected on, so their neighbours' counts and shares take in part of that weight.", "The d shell of Y is wide enough to take in part of the neighbours' states, so its weight in the filled states and at the Fermi level can be too high."], "values": {"filled_shells": {"Y 4d": {"electrons_per_atom": 2.5, "centre_eV": -3.08, "lower_mark_eV": -6.3, "upper_mark_eV": -0.7}, "V 3d": {"electrons_per_atom": 4.3, "centre_eV": -2.15, "lower_mark_eV": -4.5, "upper_mark_eV": -0.5}, "Al 3p": {"electrons_per_atom": 2.1, "centre_eV": -4.35, "lower_mark_eV": -8.7, "upper_mark_eV": -1.1}}, "states_at_the_fermi_level_per_eV_per_atom": 0.35, "mean_states_per_eV_per_atom_in_ranges_from_the_fermi_level": {"−1.5 to 0 eV": 0.32, "−0.3 to 0 eV": 0.34, "0 to 0.3 eV": 0.38, "0 to 1.5 eV": 0.51}, "shares_at_the_fermi_level_percent": {"Al 3p": 46, "V 3d": 19, "Y 4d": 6, "the rest": 29}, "states_at_the_fermi_level_per_eV_per_atom_of_its_element": {"Y 4d": 0.5, "V 3d": 0.76, "Al 3p": 0.18}}, "structure": {"origin_choice": 2, "cell": {"a": 14.397}, "sites": [["Y", "8a", 0.125, 0.125, 0.125], ["V", "16d", 0.5, 0.5, 0.5], ["Al", "16c", 0, 0, 0], ["Al", "48f", 0.4868, 0.125, 0.125], ["Al", "96g", 0.0589, 0.0589, 0.3257]], "relaxed_in": "r²SCAN", "starting_structure": "a measured one from the Crystallography Open Database"}, "ground_state": {"method": "r²SCAN", "program": "our DFT code", "energy_above_hull_meV_per_atom": 0, "magnetic_order": "none"}, "notes_on_the_results": {"notes": ["Within 1.5 eV of the Fermi level the density of states, per eV and atom and averaged over about 0.1 eV, is highest (0.61) at +0.60 eV. Within 1.5 eV of the Fermi level it is lowest (0.22) at −0.60 eV."]}, "run_times": {"this_property": ["Our DFT code, r²SCAN single point with density of states (46 atoms, 5×5×5 k-mesh, 8×8×8 k-mesh for the density of states): 32 s on 16 vCPUs (AMD EPYC)."]}}